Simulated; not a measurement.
{"property": "energy of a planar fault", "host": "ZnTe", "host_structure": "zinc-blende", "fault": "coherent twin boundary on (1 1 1)", "condition": "−3% of normal strain", "series": ["The coherent twin boundary on (1 1 1) in zinc-blende ZnTe, by normal strain"], "definition": "The energy is the excess over the perfect crystal, for each unit of the fault's area. The twin is a rotated one, which keeps the crystal's polarity. The strain lies along the normal, with the plane's lattice held. Every functional's energy is at r²SCAN's constant normal stress, and counts the work done against that, which is most of the strain's effect, so their agreement on it says little.", "method": "r²SCAN in our DFT code, with plane waves and PAW, in a periodic cell of 40 atoms with no vacuum, and two boundaries in its 69 Å. The stacking defines the structure, so none was searched for. The atoms and the cell relaxed along the normal, keeping the threefold symmetry. The plane waves faded out smoothly about a cutoff of 360 eV, with Gaussian smearing of 0.01 eV, and energies are taken to zero width. It was relaxed on 6×6×1 k-points, and its energy is on 11×11×1. Our DFT code's search for lower electronic states ran on each final structure, and included magnetic ones. HSE06, PBEsol and LDA repeated it as single points on r²SCAN's structures, at 300, 300 and 300 eV. The structures were scaled by 0.992 for PBEsol and 0.981 for LDA, which brings the pure host to that functional's own volume. HSE06 took the coarser mesh, and its energies add r²SCAN's change from that to the finer one. TASK gave band edges alone. As one of a random few per cent, r²SCAN's single points were repeated in VASP 6.6.1, at 520 eV and from our DFT code's moments, on the coarser mesh and with our DFT code's change to the finer one added. There is no spin–orbit coupling, and no vibration or temperature. Neighbours are listed out to 3.23 Å, or to 1.22 times the nearest one's distance if that is more.", "known_errors": "Against measured intrinsic, I2 and single Shockley faults in 20 semiconductors, the median error was 10% (6 mJ/m²) in r²SCAN, 11% in HSE06, 18% in PBEsol and 29% in LDA. r²SCAN missed by a factor of 1.7 to 4.6 in ZnO, where it was low, and in GaN, InN, BeO, ZnS and ZnSe, where it was high. Other stackings' energies weren't checked. Cells half as long again moved 14 faults' energies by 1.2 mJ/m² (0.5%) on average, and at most by 9 (2.5%). The effect of strain or of carriers hasn't been checked against measurements.", "fault_energy_mJ_per_m2": {"r2SCAN": 16.7, "HSE06": 12.9, "PBEsol": 15.5, "LDA": 16.6, "r2SCAN in VASP": 17.4}, "agreement": "The methods agree on the sign. They span 4.5, or 28% of their mean size.", "band_edges": {"about": "These are one-electron levels of the repeated cell, with no exciton. Each shift is from the perfect crystal's edge, aligned by the atoms' potentials midway between faults, and a narrowing over the gap means that the bands overlap. r²SCAN looked for the edges at the crystal's valleys and along lines of the plane's zone, and the other functionals took its best k-points, which are in the cell's first two reciprocal vectors. A share is a level's within 4 Å of a fault's middle, where 20% of the atoms lie. A level that the fault binds weakly or repels depends on the faults' spacing, and on the field that their steps of potential leave between them. A shift away from the gap comes from the repetition, and a lone fault has none. Against 12 measured falls of an exciton's energy at stacking faults, HSE06's narrowing had a median error of 23% (0.03 eV). It was within 15% for six of seven faults in 4H-SiC and 78% too large for the (4,1) fault, and 31 to 52% too small in GaN, ZnO and GaAs. Other boundaries' levels weren't checked. Cells half as long again moved five narrowings by 0.02 eV (14%) on average, and more than doubled 3C-SiC's, which is polar.", "HSE06": {"perfect_gap_eV": 2.245, "narrowing_eV": -0.015, "last_filled_level": {"shift_eV": -0.008, "share_near_a_fault": 0.2, "k_in_the_plane": [0.0, 0.0]}, "first_empty_level": {"shift_eV": 0.007, "share_near_a_fault": 0.16, "k_in_the_plane": [0.0, 0.0]}}, "r2SCAN": {"perfect_gap_eV": 1.803, "narrowing_eV": -0.015, "last_filled_level": {"shift_eV": -0.008, "share_near_a_fault": 0.19, "k_in_the_plane": [0.0, 0.0]}, "first_empty_level": {"shift_eV": 0.007, "share_near_a_fault": 0.18, "k_in_the_plane": [0.0, 0.0]}}, "TASK": {"perfect_gap_eV": 2.579, "narrowing_eV": 0.038, "last_filled_level": {"shift_eV": -0.007, "share_near_a_fault": 0.19, "k_in_the_plane": [0.0, 0.0]}, "first_empty_level": {"shift_eV": -0.046, "share_near_a_fault": 0.57, "k_in_the_plane": [0.0, 0.0]}}, "agreement_on_the_narrowing": "The methods disagree on the sign. They span 0.053, or 234% of their mean size."}, "rise_in_an_electron's_potential_energy_across_the_fault_towards_the_cation_face_eV": {"r2SCAN": -0.013, "HSE06": -0.011, "PBEsol": -0.014, "LDA": -0.018}, "at_the_fault_r2SCAN": {"energy_for_each_cell_of_the_plane_meV": 16.9, "area_of_that_cell_ang2": 16.19, "on_the_coarser_mesh_mJ_per_m2": 16.7, "expansion_along_the_normal_ang": 0.025, "layers_by_cubic_or_hexagonal_stacking": "ccccchccccccccchcccc", "nearest_inequivalent_atoms": [{"element": "Zn", "height_ang": -4.74, "stacking": "cubic", "neighbours_ang": "1 Te at 2.606, 3 Te at 2.627", "bader_charge_e": 0.6}, {"element": "Te", "height_ang": -2.14, "stacking": "cubic", "neighbours_ang": "1 Zn at 2.606, 3 Zn at 2.630", "bader_charge_e": -0.6}, {"element": "Zn", "height_ang": -1.31, "stacking": "hexagonal", "neighbours_ang": "1 Te at 2.616, 3 Te at 2.630", "bader_charge_e": 0.6}, {"element": "Te", "height_ang": 1.31, "stacking": "hexagonal", "neighbours_ang": "1 Zn at 2.616, 3 Zn at 2.629", "bader_charge_e": -0.6}, {"element": "Zn", "height_ang": 2.13, "stacking": "cubic", "neighbours_ang": "1 Te at 2.604, 3 Te at 2.629", "bader_charge_e": 0.6}, {"element": "Te", "height_ang": 4.74, "stacking": "cubic", "neighbours_ang": "1 Zn at 2.604, 3 Zn at 2.627", "bader_charge_e": -0.6}]}, "perfect_crystal_r2SCAN": {"space_group": "F-43m (216)", "unstrained_cell_to_which_the_indices_refer": {"a_ang": 6.114, "b_ang": 6.114, "c_ang": 6.114, "alpha": 90.0, "beta": 90.0, "gamma": 90.0}, "bulk_modulus_at_fixed_shape_and_sites_GPa": 50, "unstrained_gap_eV": 1.8, "stress_xx_yy_zz_GPa_tension_positive": [-0.9, -0.9, -3.0], "atoms": [{"element": "Te", "neighbours_ang": "1 Zn at 2.606, 3 Zn at 2.627", "bader_charge_e": -0.6}, {"element": "Zn", "neighbours_ang": "1 Te at 2.606, 3 Te at 2.627", "bader_charge_e": 0.6}]}, "structure_r2SCAN": {"space_group": "P6_3mc (186)", "cell_ang": [[4.323, 0.0, 0.0], [2.162, 3.744, 0.0], [0.0, 0.0, 68.535]], "atoms_ang": ["Zn 0.000 0.000 -0.024", "Te 0.000 0.000 2.582", "Zn 4.323 2.496 3.400", "Te 4.323 2.496 6.006", "Zn 2.162 1.248 6.825", "Te 2.162 1.248 9.431", "Zn 0.000 0.000 10.249", "Te 0.000 0.000 12.855", "Zn 4.323 2.496 13.673", "Te 4.323 2.496 16.279", "Zn 2.162 1.248 17.106", "Te 2.162 1.248 19.723", "Zn 4.323 2.496 20.548", "Te 4.323 2.496 23.152", "Zn 0.000 0.000 23.970", "Te 0.000 0.000 26.576", "Zn 2.162 1.248 27.394", "Te 2.162 1.248 30.000", "Zn 4.323 2.496 30.819", "Te 4.323 2.496 33.425", "Zn 0.000 0.000 34.243", "Te 0.000 0.000 36.849", "Zn 2.162 1.248 37.667", "Te 2.162 1.248 40.274", "Zn 4.323 2.496 41.092", "Te 4.323 2.496 43.698", "Zn 0.000 0.000 44.516", "Te 0.000 0.000 47.122", "Zn 2.162 1.248 47.941", "Te 2.162 1.248 50.546", "Zn 4.323 2.496 51.373", "Te 4.323 2.496 53.990", "Zn 2.162 1.248 54.815", "Te 2.162 1.248 57.419", "Zn 0.000 0.000 58.237", "Te 0.000 0.000 60.843", "Zn 4.323 2.496 61.661", "Te 4.323 2.496 64.268", "Zn 2.162 1.248 65.086", "Te 2.162 1.248 67.692"]}, "run_times": ["r²SCAN relaxation of the perfect crystal, in our DFT code (2 atoms): 9 s on 8 vCPUs (AMD EPYC).", "r²SCAN relaxation of a fault, with single points of it and of the perfect crystal, in our DFT code (40 atoms): 967 s on 16 vCPUs (Intel Xeon).", "HSE06 single points on r²SCAN's structures, in our DFT code (40 atoms): 921 s on 16 vCPUs (Intel Xeon).", "PBEsol search for the perfect crystal's volume, in our DFT code (2 atoms): 5 s on 8 vCPUs (AMD EPYC).", "PBEsol single points on r²SCAN's structures, in our DFT code (40 atoms): 274 s on 16 vCPUs (Intel Xeon).", "LDA search for the perfect crystal's volume, in our DFT code (2 atoms): 3 s on 8 vCPUs (AMD EPYC).", "LDA single points on r²SCAN's structures, in our DFT code (40 atoms): 125 s on 16 vCPUs (Intel Xeon).", "TASK single points on r²SCAN's structures, in our DFT code (40 atoms): 500 s on 16 vCPUs (Intel Xeon)."]}